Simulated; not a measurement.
{"subject": "GaAlAs₂ with Zn on 6.25% of the Al sites (6.8×10²⁰ cm⁻³)", "series": ["Dopants on 6.25% of the Al sites of GaAlAs₂ (6.8×10²⁰ cm⁻³)", "Zn on Al in GaAlAs₂"], "host": {"name": "GaAlAs₂", "space_group": "P-4m2", "conventional_vectors_ang": {"a": [0.0, -4.014, 0.0], "b": [4.014, 0.0, 0.0], "c": [0.0, 0.0, 5.669]}, "about": "Its lattice was relaxed beforehand in our DFT code, with r²SCAN. It's an ordered model of an alloy whose real crystals are usually disordered.", "conduction_edge_at": "R", "valence_edge_at": "Γ"}, "cell": {"about": "One neutral dopant in a periodic cell with the undoped lattice, so the dopants form an ordered array, all of them substitutional, with no pairs, clusters or compensating defects. It doesn't show whether so much can be dissolved, or how much of it would be active in a real sample. In particular, one neutral dopant can't form a negative DX centre by taking another's electron.", "formula": "Ga16Al15As32Zn", "nearest_dopants_apart_ang": 11.4, "vectors_ang": [[8.028, 8.028, 0.0], [-8.028, 8.028, 0.0], [0.0, 8.028, 11.338]]}, "structure": {"method": "r²SCAN in VASP 6.6.1 (our patched build), on a k-mesh of 3×3×3, through Γ, with our own optimiser. PBEsol first relaxed 6 starts with no symmetry in a cell of 64 atoms: the dopant on its site, with its neighbours moved out or in, with a bond broken in either of two ways, and shaken. r²SCAN then relaxed the lowest few there, each with the symmetry that it nearly had, and the best once more with no symmetry and a bond stretched. A form with less symmetry is taken only if it's lower by about 0.03 eV. In r²SCAN, a dopant whose valence differs from the replaced atom's began with a moment, and unless one is given lost it, or was lower without it. A hybrid's own relaxation, which wasn't run, might trap a carrier that this leaves free.", "site": "Al site, beside 4 As", "point_group": "-42m", "keeps_the_site's_symmetry": true, "dopant's_move_ang": 0.0, "bonds_ang": ["As 2.440", "As 2.440", "As 2.440", "As 2.440"], "the_replaced_atom's_bonds_ang": ["As 2.454", "As 2.454", "As 2.454", "As 2.454"], "atoms_near_the_dopant_ang": ["Zn 0.000 0.000 0.000", "As -1.997 0.000 -1.402", "As 0.000 -1.996 1.402", "As 0.000 1.996 1.402", "As 1.996 0.000 -1.402", "Ga -2.016 -1.984 -2.822", "Ga -1.984 2.016 2.822", "Ga 1.984 -2.016 2.822", "Ga -2.016 1.984 -2.822", "Ga 2.016 -1.984 -2.822", "Ga 1.984 2.016 2.822", "Ga 2.016 1.984 -2.822", "Ga -1.984 -2.016 2.822", "Al 0.000 4.003 0.017", "Al 4.003 0.000 -0.016", "Al -4.003 0.000 -0.016", "Al 0.000 -4.003 0.017"]}, "lattice_strain": {"method": "r²SCAN in VASP 6.6.1 (our patched build): the doped cell's stress, less the undoped cell's and corrected for the plane waves' cutoff and the forces left on its atoms, over the host's stiffness. This is the strain that would free the cell, to first order, averaged over the dopant's orientations. It includes the free carriers' own effect. The bands below are at the undoped lattice, and the gap's further change is the undoped host's under this strain, in r²SCAN.", "known_error": "Against measured lattices, for 17 dopants in Si, Ge, diamond, GaAs, GaSb and two oxides, the median error in the strain over the dopants' density was 0.25 Å³, or 9%, with every sign right, which passed our check. In those oxides, Nb's in SrTiO₃ was 1% too large, and Sn's in In₂O₃ 37% too small. It has no layered host.", "mean_linear_strain_percent": -0.025, "by_axis_percent": {"across c": -0.049, "along c": 0.024}, "linear_strain_over_the_dopants'_density_ang3": -0.36, "gap's_further_change_eV": 0.001}, "bands": {"method": "Each method is a self-consistent run in VASP 6.6.1 (our patched build) on the structure above, with a Gaussian smearing of 0.08 eV and no spin–orbit coupling. Our own script unfolds its orbitals by projecting them on the host's Bloch states. A doped cell's band edge is where most of the weight of the host's edge state has gone, so the dopant's own states may lie in the gap beyond it. Where the dopant splits degenerate states, an edge or valley is the mean of those that fold onto one k-point of the cell. Changes are from the same cell with no dopant, and an edge's own shift is against the mean potential at the cores of the host's atoms beyond the dopant's neighbours. A share on an atom is that of the weight within all the atoms' spheres. Carriers count as free where over half of their orbital (or 35%, if that gives a whole number of them) lies on the host's few states nearest the edge, or nearly all on its nearest dozen, and the edge itself holds some. Two filled orbitals that share one such state evenly count as one. The plane waves reach 430 eV, with the PAW files Al_GW, As_GW, Ga_d_GW and Zn_GW. The undoped host's Fermi surface for that many carriers comes from fine k-meshes of its primitive cell, in the same method, at 0 K, and gives the rigid bands' values. The unfolded band's shift and slope at 4 pairs of k-points then give the values with the dopant, and those with the same carriers in a uniform background in its place. Those points lie away from the array's Bragg planes, on HSE06's surface for the nearest of 0.5, 1, 2 or 3 carriers in the cell. An ordered array also slows an orbital just by mixing in the host's states that it folds nearby, as a random alloy wouldn't. So the slope is divided by that which the same mixture of up to 14 of the nearest would have in the rigid bands. The Fermi level and the edges keep the array's repulsion between those states, except among nearly level ones, whose mean is taken. The optical mass is ne²/ε₀ωp², with ωp unscreened, so a measured plasma edge lies lower by about √ε∞. It has no enhancement by phonons. None of these functionals has the carriers' dynamical screening, which narrows a real doped crystal's gap, and only the hybrid has part of their exchange. The absorption edge is the lowest vertical transition that the carriers don't block, whether or not it's allowed, with no excitons or band tails. The band that holds no carriers is taken to shift as its edge does. The array folds host states near the valence edge onto each other, and the dopant's self-consistent potential mixes them. The scattering potential is the root-mean-square matrix element between those that first become nearly level, about 0.21 eV from the edge and 0.55 Å⁻¹ apart, times the cell's volume. Where a second band is nearly level at the same wavevector, the mean includes the element with it too, which may be zero by symmetry. In the Born approximation the rate of scattering between them goes as its square. It isn't a mobility, and says nothing of scattering between other states. It's left out where the dopant mixes them strongly with further levels.", "known_error": "The masses missed our check against measured plasma energies: for 10 pairs of host and dopant, HSE06's median error was 32%, and the meta-GGAs' 19 to 34%. In HSE06, Mo in In₂O₃ got no mass, and counts as a miss. P in Ge was within 1%, Sn in In₂O₃ about 10% too light, C in GaAs 45% too heavy, and Nb in SrTiO₃ 65% too light. Two labs' masses for Al in ZnO themselves differ by a factor of 1.8. The rise of the absorption edge, or of the Fermi level over the valence edge, missed our check: for 10 donors in oxides and GaN, HSE06's was always above the measured one, by a median of 0.24 eV, or 82%, and the meta-GGAs' by 0.23 to 0.29 eV. It had the right order in 39 of the 41 pairs of one lab's samples that differ by over 0.05 eV. The gap's narrowing by carriers missed our check: for Si in β-Ga₂O₃ and Zn in GaAs, HSE06 gave only about 12% of that inferred from measurements, and the meta-GGAs about 5%. In our tests on F in ZnO and Al in Si, a cutoff of 620 eV with finer grids moved the meta-GGAs' change of gap, Fermi level and mass by at most 1%. For Al in 54 atoms of Si, a finer k-mesh moved HSE06's by 3%, 1% and under 1%. The array's shape matters. For 147 dopants in two shapes of cell, scaled to one concentration, r²SCAN's change of gap differed by a median of 0.012 eV (28% of it), and for one in ten by over 0.04 eV, or more than its own size. Between two shapes of cell, for 120 donors and acceptors in r²SCAN, the dopant's effect on the Fermi level differed by a median of 0.006 eV (2% of its depth), and for one in ten by over 0.04 eV (9%). Its effect on the mass differed by under 4% of the mass for nine in ten.", "HSE06, a screened hybrid": {"k_mesh": "2×2×2, shifted off Γ", "spin": "It was run without spin.", "outcome": "Each dopant gives 1 free hole to the host's valence band, or 6.8×10²⁰ cm⁻³.", "undoped_gap_eV": 1.825, "gap_change_eV": -0.081, "conduction_edge": {"shift_eV": 0.041, "weight_kept_percent": 98, "on_the_dopant_percent": 0.2}, "valence_edge": {"shift_eV": 0.122, "weight_kept_percent": 96, "on_the_dopant_percent": 1.9}, "next_valleys": [{"band": "conduction", "at": "Γ", "from_the_edge_when_undoped_eV": 0.051, "change_eV": -0.004}, {"band": "conduction", "at": "0.94 of the way from Γ to M", "from_the_edge_when_undoped_eV": 0.254, "change_eV": 0.024}], "free_holes": {"with_the_dopant": {"fermi_level_below_the_valence_edge_eV": 0.193, "fermi_level_below_the_conduction_edge_eV": 1.937, "optical_mass_in_electron_masses": 0.465, "unscreened_plasma_energy_eV": 1.42}, "undoped_in_a_uniform_background": {"gap_change_eV": -0.014, "fermi_level_below_the_valence_edge_eV": 0.2, "absorption_edge's_rise_eV": 0.237, "optical_mass_in_electron_masses": 0.463, "unscreened_plasma_energy_eV": 1.43}, "undoped_with_rigid_bands": {"fermi_level_below_the_valence_edge_eV": 0.188, "absorption_edge's_rise_eV": 0.244, "optical_mass_in_electron_masses": 0.465, "optical_mass_by_axis": {"across c": 0.466, "along c": 0.463}, "unscreened_plasma_energy_eV": 1.42, "states_at_the_fermi_level_per_eV_cm3": 5.7e+21}}, "band_at_the_fermi_surface": {"slope_over_the_undoped_band's": 1.0, "at_each_pair_of_k_points": [1.02, 1.0, 1.01, 0.98], "with_only_the_seven_nearest_put_down_to_the_array": 0.98, "with_the_array's_own_slowing": 0.94, "weight_kept_percent": 93, "on_the_dopant_percent": 2.3, "mostly_in_its_shell": "p", "on_the_replaced_atom_when_undoped_percent": 0.5}, "notes": ["It's given no absorption edge with the dopant, since the conduction band wasn't followed at that transition's k-point."]}, "r²SCAN, a meta-GGA": {"k_mesh": "5×5×5, through Γ", "spin": "It was run without spin.", "outcome": "Each dopant gives 1 free hole to the host's valence band, or 6.8×10²⁰ cm⁻³.", "undoped_gap_eV": 1.448, "gap_change_eV": -0.054, "conduction_edge": {"shift_eV": 0.042, "weight_kept_percent": 99, "on_the_dopant_percent": 0.3}, "valence_edge": {"shift_eV": 0.097, "weight_kept_percent": 96, "on_the_dopant_percent": 2.2}, "next_valleys": [{"band": "conduction", "at": "Γ", "from_the_edge_when_undoped_eV": 0.074, "change_eV": -0.005}, {"band": "conduction", "at": "0.94 of the way from Γ to M", "from_the_edge_when_undoped_eV": 0.304, "change_eV": 0.022}], "free_holes": {"with_the_dopant": {"fermi_level_below_the_valence_edge_eV": 0.179, "fermi_level_below_the_conduction_edge_eV": 1.573, "optical_mass_in_electron_masses": 0.484, "unscreened_plasma_energy_eV": 1.4}, "undoped_in_a_uniform_background": {"gap_change_eV": 0.013, "fermi_level_below_the_valence_edge_eV": 0.185, "absorption_edge's_rise_eV": 0.259, "optical_mass_in_electron_masses": 0.481, "unscreened_plasma_energy_eV": 1.4}, "undoped_with_rigid_bands": {"fermi_level_below_the_valence_edge_eV": 0.186, "absorption_edge's_rise_eV": 0.25, "optical_mass_in_electron_masses": 0.479, "optical_mass_by_axis": {"across c": 0.479, "along c": 0.478}, "unscreened_plasma_energy_eV": 1.4, "states_at_the_fermi_level_per_eV_cm3": 5.9e+21}, "rigid_bands'_change_with_spin_orbit_coupling": {"fermi_level's_depth_eV": 0.087, "optical_mass_percent": 24}}, "band_at_the_fermi_surface": {"slope_over_the_undoped_band's": 0.99, "at_each_pair_of_k_points": [1.0, 0.99, 0.99, 0.99], "with_only_the_seven_nearest_put_down_to_the_array": 0.97, "with_the_array's_own_slowing": 0.93, "weight_kept_percent": 92, "on_the_dopant_percent": 2.8, "mostly_in_its_shell": "p", "on_the_replaced_atom_when_undoped_percent": 0.5}, "scattering_potential_for_holes_eV_ang3": 2.0, "notes": ["It's given no absorption edge with the dopant, since the conduction band wasn't followed at that transition's k-point."]}, "TASK, a meta-GGA made for band gaps": {"k_mesh": "5×5×5, through Γ", "spin": "It was run without spin.", "outcome": "Each dopant gives 1 free hole to the host's valence band, or 6.8×10²⁰ cm⁻³.", "undoped_gap_eV": 1.996, "gap_change_eV": -0.061, "conduction_edge": {"shift_eV": 0.048, "weight_kept_percent": 99, "on_the_dopant_percent": 0.2}, "valence_edge": {"shift_eV": 0.109, "weight_kept_percent": 95, "on_the_dopant_percent": 2.4}, "next_valleys": [{"band": "conduction", "at": "Γ", "from_the_edge_when_undoped_eV": 0.16, "change_eV": -0.003}, {"band": "conduction", "at": "0.94 of the way from Γ to M", "from_the_edge_when_undoped_eV": 0.352, "change_eV": 0.022}], "free_holes": {"with_the_dopant": {"fermi_level_below_the_valence_edge_eV": 0.183, "fermi_level_below_the_conduction_edge_eV": 2.118, "optical_mass_in_electron_masses": 0.481, "unscreened_plasma_energy_eV": 1.4}, "undoped_in_a_uniform_background": {"gap_change_eV": 0.015, "fermi_level_below_the_valence_edge_eV": 0.192, "optical_mass_in_electron_masses": 0.475, "unscreened_plasma_energy_eV": 1.41}, "undoped_with_rigid_bands": {"fermi_level_below_the_valence_edge_eV": 0.192, "optical_mass_in_electron_masses": 0.473, "optical_mass_by_axis": {"across c": 0.475, "along c": 0.471}, "unscreened_plasma_energy_eV": 1.41, "states_at_the_fermi_level_per_eV_cm3": 5.7e+21}}, "band_at_the_fermi_surface": {"slope_over_the_undoped_band's": 0.99, "at_each_pair_of_k_points": [1.0, 0.98, 0.98, 0.98], "with_only_the_seven_nearest_put_down_to_the_array": 0.97, "with_the_array's_own_slowing": 0.91, "weight_kept_percent": 91, "on_the_dopant_percent": 3.0, "mostly_in_its_shell": "d", "on_the_replaced_atom_when_undoped_percent": 0.5}}, "LAK, a meta-GGA made for gaps and bonding": {"k_mesh": "5×5×5, through Γ", "spin": "It was run without spin.", "outcome": "Each dopant gives 1 free hole to the host's valence band, or 6.8×10²⁰ cm⁻³.", "undoped_gap_eV": 1.811, "gap_change_eV": -0.065, "conduction_edge": {"shift_eV": 0.041, "weight_kept_percent": 98, "on_the_dopant_percent": 0.2}, "valence_edge": {"shift_eV": 0.106, "weight_kept_percent": 95, "on_the_dopant_percent": 2.6}, "next_valleys": [{"band": "conduction", "at": "Γ", "from_the_edge_when_undoped_eV": 0.143, "change_eV": -0.004}, {"band": "conduction", "at": "0.94 of the way from Γ to M", "from_the_edge_when_undoped_eV": 0.248, "change_eV": 0.023}], "free_holes": {"with_the_dopant": {"fermi_level_below_the_valence_edge_eV": 0.176, "fermi_level_below_the_conduction_edge_eV": 1.922, "optical_mass_in_electron_masses": 0.501, "unscreened_plasma_energy_eV": 1.37}, "undoped_in_a_uniform_background": {"gap_change_eV": 0.009, "fermi_level_below_the_valence_edge_eV": 0.185, "absorption_edge's_rise_eV": 0.216, "optical_mass_in_electron_masses": 0.495, "unscreened_plasma_energy_eV": 1.38}, "undoped_with_rigid_bands": {"fermi_level_below_the_valence_edge_eV": 0.185, "absorption_edge's_rise_eV": 0.211, "optical_mass_in_electron_masses": 0.493, "optical_mass_by_axis": {"across c": 0.493, "along c": 0.493}, "unscreened_plasma_energy_eV": 1.38, "states_at_the_fermi_level_per_eV_cm3": 5.9e+21}}, "band_at_the_fermi_surface": {"slope_over_the_undoped_band's": 0.98, "at_each_pair_of_k_points": [1.0, 0.98, 0.98, 0.98], "with_only_the_seven_nearest_put_down_to_the_array": 0.96, "with_the_array's_own_slowing": 0.91, "weight_kept_percent": 91, "on_the_dopant_percent": 3.2, "mostly_in_its_shell": "p", "on_the_replaced_atom_when_undoped_percent": 0.5}, "notes": ["It's given no absorption edge with the dopant, since the conduction band wasn't followed at that transition's k-point."]}, "agreement": "The methods agree on the number of free carriers. At the undoped lattice the gap narrows in HSE06, r²SCAN, TASK and LAK. Against the rigid bands', the optical mass changes by no more than 8% in HSE06, r²SCAN, TASK and LAK."}, "run_times": ["PBEsol relaxation of a doped cell in VASP, 6 runs (64 atoms): 194 to 354 s each on 8 vCPUs (AMD EPYC, Intel Xeon).", "r²SCAN relaxation of a doped cell in VASP, 2 runs (64 atoms): 1,231 to 3,910 s each on 32 vCPUs (AMD EPYC, Intel Xeon).", "r²SCAN bands of the doped cell in VASP (64 atoms): 1,073 s on 32 vCPUs (Intel Xeon).", "r²SCAN stress of the doped cell in VASP (64 atoms): 2,474 s on 32 vCPUs (AMD EPYC).", "r²SCAN stress of the undoped cell in VASP (64 atoms): 1,414 s on 32 vCPUs (AMD EPYC).", "r²SCAN bands of the undoped cell in VASP (64 atoms): 2,496 s on 32 vCPUs (Intel Xeon).", "r²SCAN bands of the undoped cell with carriers in a uniform background in VASP (64 atoms): 1,301 s on 32 vCPUs (AMD EPYC).", "TASK bands of the doped cell in VASP (64 atoms): 1,899 s on 32 vCPUs (Intel Xeon).", "TASK bands of the undoped cell in VASP (64 atoms): 1,316 s on 32 vCPUs (AMD EPYC).", "TASK bands of the undoped cell with carriers in a uniform background in VASP (64 atoms): 1,671 s on 32 vCPUs (AMD EPYC).", "LAK bands of the doped cell in VASP (64 atoms): 941 s on 32 vCPUs (AMD EPYC).", "LAK bands of the undoped cell in VASP (64 atoms): 1,797 s on 32 vCPUs (AMD EPYC).", "LAK bands of the undoped cell with carriers in a uniform background in VASP (64 atoms): 1,262 s on 32 vCPUs (Intel Xeon).", "HSE06 bands of the doped cell in VASP (64 atoms): 4,711 s on 32 vCPUs (Intel Xeon).", "HSE06 bands of the undoped cell in VASP (64 atoms): 8,037 s on 32 vCPUs (Intel Xeon).", "HSE06 bands of the undoped cell with carriers in a uniform background in VASP (64 atoms): 7,424 s on 32 vCPUs (Intel Xeon)."]}